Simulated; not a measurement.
{"property": "hyperfine couplings of a paramagnetic defect, as ESR and ENDOR would see them", "host": "zinc-blende GaAs", "formula": "GaAs", "defect": "Ga on a site of As next to Ga on a site of As", "symbol": "Ga_As–Ga_As", "charge": -1, "spin_S": "1/2", "method": "Every coupling is calculated by DFT, and not measured, in the plane-wave PAW program VASP 6.6.1 (a patched build), with the tensors as in Szász, Hornos, Marsman and Gali (Phys. Rev. B 88, 075202). Each is under its method's name: the screened hybrid HSE06; DD-PBE0, an unscreened hybrid with a share of 1/ε∞ = 0.086 of exact exchange (with ε∞ from r²SCAN in our DFT code); the meta-GGA r²SCAN; or the GGA PBEsol. With less exact exchange a trapped carrier tends to spread further. The cell has 216 sites, on r²SCAN's lattice from our DFT code, with one mean-value k-point, a cutoff of 280 eV and the PAW files As_GW and Ga_GW. The starting structure and the spin came from an earlier search over sites, shapes and spins, in r²SCAN and HSE06 in our DFT code. HSE06 relaxed it at that spin, aiming at forces under 0.05 eV/Å. Each method was then made self-consistent at that one structure and spin, from HSE06's orbitals. To show the one k-point's error, which is probably smaller in the hybrids, PBEsol was also run on a 2×2×2 Monkhorst–Pack mesh. It leaves out the frozen core's polarisation at As and Ga. No quadrupole coupling is given for Ga, as the field gradient there depends too much on the PAW file or on spin–orbit coupling. The calculation is scalar-relativistic, with no spin–orbit coupling, and so has no g shift and no orbital term. It has no vibrations either. Nuclear spins, moments and abundances are from EasySpin's table, after Stone (IAEA INDC(NDS)-0658 and 0650).", "lab_check": "For nuclei other than transition-metal guests' own, the method passed its check against 73 measured couplings of 45 centres: HSE06's median error in a coupling's size was 7%, with 65 within 30%. DD-PBE0's was 7%, r²SCAN's 10% and PBEsol's 19%. HSE06's median error in 16 measured quadrupole couplings' sizes was 8%, and 58 of 71 centres had the point group of their source's model. Signs weren't checked, and many of the measured values were read from abstracts or from others' tables. Another 8 measured centres have no finished calculation.", "known_error": "In tests in HSE06 on a few centres, the largest coupling of the atom with the most spin changed by up to 7% in a cell twice as large (5 centres, in SiC, AlN, Si₃N₄ and HfO₂), by up to 3% with a higher cutoff and finer grids (9 centres), and by under 1% when relaxed further (10). In the first two of those tests, weaker couplings changed by up to 11% and 6%. All of those were at the Γ point. For five more centres in smaller cells of InGaZnO₄, In₂O₃ and ZnO, three of them at a mean-value point, the higher cutoff and finer grids changed none by over 4%. In narrower gaps the spin reaches further, and the errors are larger: for Se⁺ in Si, in PBEsol, 512 sites on a mesh changed the nearest Si's coupling by about 20%, and a weaker one by over a factor of two. Each PAW file was tested on a few small radicals or free ions, against all-electron X2C in PySCF in the same functional, with the coupling's operator by our own code. Each isotope below has VASP's error in a for the worst test with s-like spin, and for the worst with pure p or d spin, whose a comes from polarisation alone, where there was such a test. Those errors are percentages of the all-electron HSE06 value, and a positive one lies on the side away from zero. With p or d spin, much of r²SCAN's and PBEsol's difference from HSE06 in a is this error in the core's treatment, so b and the atoms' spins compare the functionals more fairly. The field gradients weren't tested in that way. Quadrupole couplings of B, Zn, Ga, Ge and In may be somewhat off. Searching 61 defects again, with three times the random moves, found a lower state at 7 of their 183 stable charges (4%).", "definitions": "Couplings are for H = S·A·I, with the state's whole spin S, and include the sign of the isotope's magnetic moment. The isotropic part a is the contact term. The axial part b is half of the dipolar principal value of largest size, so an axial tensor has a + 2b along its axis and a − b across it. At g = 2, 28.0 MHz splits a line by 1 mT. Vzz is the electric field gradient's principal value of largest size, and η is |Vxx − Vyy|/|Vzz|. In the methods other than HSE06, b and Vzz are from the principal values whose axes lie nearest to HSE06's. An atom's spin is the net spin, in electrons, of all the space that is nearer to it than to any other atom, so a vacancy's is shared among its neighbours. The parts by angular momentum are those within its PAW sphere, which misses much of a diffuse orbital and can take in some of a neighbour's. Places are in Å from the defect's middle. They and the axes are in the Cartesian frame of the primitive cell below. A small v is a vacancy.", "notes": ["In PBEsol on the mesh a level is partly filled, or a filled one lies above an empty one, so there the state isn't a gapped ground state at this spin.", "In PBEsol the largest coupling of the atom with the most spin differs between the one k-point and the mesh by 42% of the larger, so the other methods' values may be rough too."], "structure_in_HSE06": {"in_words": "One Ga lies on a 4-fold site of As, with 4 Ga at 2.37 to 2.53 Å. One Ga lies on a 4-fold site of As, with 4 Ga at 2.39 to 2.55 Å. Those two atoms are 3.59 Å apart.", "atoms_as_element_x_y_z_spin": ["Ga 0.04 -1.25 -1.29 0.00", "Ga -0.04 1.25 1.29 0.24", "Ga 1.29 0.08 -2.81 0.00", "Ga 1.31 -2.76 0.05 0.00", "Ga 1.35 0.00 2.78 0.01", "Ga -1.77 0.00 -0.12 0.02", "Ga -1.62 -2.59 -2.63 0.00", "Ga -1.57 2.78 2.64 0.05", "Ga 1.33 2.91 -0.07 0.19"]}, "spin_on_all_atoms_by_element": {"HSE06": {"As": 0.4, "Ga": 0.6}, "DD-PBE0": {"As": 0.46, "Ga": 0.54}, "r²SCAN": {"As": 0.45, "Ga": 0.55}, "PBEsol": {"As": 0.5, "Ga": 0.5}, "PBEsol on the mesh": {"As": 0.51, "Ga": 0.49}}, "isotopes": {"⁶⁹Ga": {"I": "3/2", "γ/2π_MHz/T": 10.248, "Q_barn": 0.171, "natural_abundance_percent": 60.108, "tests_on_radicals": {"with s-like spin": {"all_electron_a_in_HSE06_MHz": 1783, "VASP's_error_percent": {"HSE06": 1, "r²SCAN": -4, "PBEsol": 1}}, "with pure p spin": {"all_electron_a_in_HSE06_MHz": -310, "VASP's_error_percent": {"HSE06": 6, "r²SCAN": 39, "PBEsol": 2}}, "VASP's_error_in_b_in_HSE06_percent": 3}}, "⁷⁵As": {"I": "3/2", "γ/2π_MHz/T": 7.315, "Q_barn": 0.314, "natural_abundance_percent": 100.0, "tests_on_radicals": {"with s-like spin": {"all_electron_a_in_HSE06_MHz": 1127, "VASP's_error_percent": {"HSE06": 2, "r²SCAN": -3, "PBEsol": 3}}, "with pure p spin": {"all_electron_a_in_HSE06_MHz": -25.0, "VASP's_error_percent": {"HSE06": 43, "r²SCAN": 218, "PBEsol": -30}}, "VASP's_error_in_b_in_HSE06_percent": 1}}}, "about_the_shells": "No symmetry was imposed on the runs. The approximate point group has those of the crystal's operations that keep the nearby atoms within 0.07 Å (0.2 Å in a flexible network, if its bonds match), and the main spins and their couplings within 15%, in HSE06 or on a mesh if one was run. Spins and tensors are averaged over it, since the supercell and its k-point often have less symmetry than the defect. Where they split like nuclei by more than that, the group found is too low. A shell is the nuclei of one element that lie about as far from the defect's middle and whose principal values match within about 5% of the largest, by symmetry or by chance. Its values are their mean, and its place, neighbours and axis are those of one of them. Only the defect's own atoms, those with the most spin and the most strongly coupled are given, and none that lies nearly as close to the defect's image in the next cell. The values are for one frozen structure, whose spin can be gathered on fewer atoms than ESR finds. A real centre that hops or tunnels between like distortions shows their average, and one on another of the host's sites may differ.", "approximate_point_group": "C1", "shells": [{"nucleus": "⁶⁹Ga", "count": 1, "role": "the defect's own and the one with the most spin in HSE06", "caution": "Some of these results are doubtful; see the notes after them.", "place_Å": "-0.04 1.25 1.29", "neighbours": "4 Ga at 2.39 to 2.55 Å", "spin_on_each_atom": {"HSE06": 0.236, "DD-PBE0": 0.189, "r²SCAN": 0.204, "PBEsol": 0.152, "PBEsol on the mesh": 0.144}, "spin_in_its_sphere_in_HSE06": {"s": -0.001, "p": 0.195, "d": 0.01}, "isotropic_a_MHz": {"DD-PBE0": -48.3, "PBEsol": -13.5, "PBEsol on the mesh": -11.4}, "axial_b_MHz": {"HSE06": 72.4, "DD-PBE0": 59.1, "r²SCAN": 66.8, "PBEsol": 47.2}, "principal_values_in_HSE06_MHz": [-159, -150, 62.9], "axis_of_b_in_HSE06": "0.62 0.49 -0.61", "notes_on_the_results": {"caution": ["Between the one k-point and the mesh, PBEsol differs by over a third in this shell's largest hyperfine coupling, so every method is rough there."]}}, {"nucleus": "⁶⁹Ga", "count": 1, "role": "the defect's own", "caution": "Some of these results are doubtful; see the notes after them.", "place_Å": "0.04 -1.25 -1.29", "from_the_nearest_atom_with_the_most_spin_Å": 3.59, "neighbours": "4 Ga at 2.37 to 2.53 Å", "spin_on_each_atom": {"HSE06": -0.001, "DD-PBE0": 0.012, "r²SCAN": 0.009, "PBEsol": 0.021, "PBEsol on the mesh": 0.024}, "isotropic_a_MHz": {"HSE06": 3.05, "DD-PBE0": 0.51, "r²SCAN": 2.29, "PBEsol": 2.59, "PBEsol on the mesh": 2.48}, "axial_b_MHz": {"HSE06": 4.6, "DD-PBE0": 6.92, "r²SCAN": 6.33, "PBEsol": 8.63, "PBEsol on the mesh": 2.2}, "principal_values_in_HSE06_MHz": [12.3, -6.03, 2.92], "notes_on_the_results": {"caution": ["Between the one k-point and the mesh, PBEsol differs by over a third in this shell's largest hyperfine coupling, so every method is rough there."]}}, {"nucleus": "⁶⁹Ga", "count": 1, "place_Å": "1.33 2.91 -0.07", "from_the_nearest_atom_with_the_most_spin_Å": 2.55, "neighbours": "3 As at 2.45 Å and 1 Ga at 2.55 Å", "spin_on_each_atom": {"HSE06": 0.192, "DD-PBE0": 0.152, "r²SCAN": 0.165, "PBEsol": 0.121, "PBEsol on the mesh": 0.1}, "spin_in_its_sphere_in_HSE06": {"s": 0.021, "p": 0.145, "d": 0.012}, "isotropic_a_MHz": {"HSE06": 269, "DD-PBE0": 222, "r²SCAN": 208, "PBEsol": 198, "PBEsol on the mesh": 159}, "axial_b_MHz": {"HSE06": 61.5, "DD-PBE0": 47.9, "r²SCAN": 54.9, "PBEsol": 36.8, "PBEsol on the mesh": 30.0}, "principal_values_in_HSE06_MHz": [392, 209, 207], "axis_of_b_in_HSE06": "0.60 0.57 -0.56"}, {"nucleus": "⁶⁹Ga", "count": 1, "caution": "Some of these results are doubtful; see the notes after them.", "place_Å": "-1.57 2.78 2.64", "from_the_nearest_atom_with_the_most_spin_Å": 2.54, "neighbours": "3 As at 2.45 to 2.53 Å and 1 Ga at 2.54 Å", "spin_on_each_atom": {"HSE06": 0.046, "DD-PBE0": 0.039, "r²SCAN": 0.038, "PBEsol": 0.034, "PBEsol on the mesh": 0.026}, "spin_in_its_sphere_in_HSE06": {"s": 0.007, "p": 0.027, "d": 0.005}, "isotropic_a_MHz": {"HSE06": 107, "DD-PBE0": 91.8, "r²SCAN": 95.7, "PBEsol": 84.6, "PBEsol on the mesh": 54.4}, "axial_b_MHz": {"HSE06": 12.7, "DD-PBE0": 10.4, "r²SCAN": 11.1, "PBEsol": 8.42, "PBEsol on the mesh": 6.14}, "principal_values_in_HSE06_MHz": [133, 96.3, 93.1], "axis_of_b_in_HSE06": "-0.58 0.61 0.54", "notes_on_the_results": {"caution": ["Between the one k-point and the mesh, PBEsol differs by over a third in this shell's largest hyperfine coupling, so every method is rough there."]}}, {"nucleus": "⁷⁵As", "count": 1, "place_Å": "2.77 1.49 -1.44", "from_the_nearest_atom_with_the_most_spin_Å": 3.93, "neighbours": "4 Ga at 2.44 to 2.47 Å", "spin_on_each_atom": {"HSE06": 0.07, "DD-PBE0": 0.067, "r²SCAN": 0.067, "PBEsol": 0.063, "PBEsol on the mesh": 0.044}, "spin_in_its_sphere_in_HSE06": {"s": 0.003, "p": 0.039, "d": 0.001}, "isotropic_a_MHz": {"HSE06": 55.3, "DD-PBE0": 53.2, "r²SCAN": 67.4, "PBEsol": 55.3, "PBEsol on the mesh": 39.4}, "axial_b_MHz": {"HSE06": 27.5, "DD-PBE0": 26.5, "r²SCAN": 26.8, "PBEsol": 24.5, "PBEsol on the mesh": 15.8}, "principal_values_in_HSE06_MHz": [110, 29.7, 25.8], "axis_of_b_in_HSE06": "0.80 -0.06 -0.60", "quadrupole_coupling_eQVzz/h_MHz": {"HSE06": -41.9, "DD-PBE0": -40.0, "r²SCAN": -39.7, "PBEsol": -37.3, "PBEsol on the mesh": -29.3}, "η_in_HSE06": 0.59}, {"nucleus": "⁶⁹Ga", "count": 1, "place_Å": "4.16 2.93 -2.84", "from_the_nearest_atom_with_the_most_spin_Å": 6.13, "neighbours": "4 As at 2.44 to 2.46 Å", "spin_on_each_atom": {"HSE06": 0.028, "DD-PBE0": 0.029, "r²SCAN": 0.029, "PBEsol": 0.029, "PBEsol on the mesh": 0.021}, "spin_in_its_sphere_in_HSE06": {"s": 0.004, "p": 0.022, "d": 0.004}, "isotropic_a_MHz": {"HSE06": 48.3, "DD-PBE0": 51.8, "r²SCAN": 53.8, "PBEsol": 57.0, "PBEsol on the mesh": 43.7}, "axial_b_MHz": {"HSE06": 10.0, "DD-PBE0": 10.3, "r²SCAN": 10.7, "PBEsol": 9.75, "PBEsol on the mesh": 6.83}, "principal_values_in_HSE06_MHz": [68.4, 38.9, 37.8], "axis_of_b_in_HSE06": "0.58 0.58 -0.57"}, {"nucleus": "⁷⁵As", "count": 1, "place_Å": "-2.96 1.46 4.22", "from_the_nearest_atom_with_the_most_spin_Å": 4.14, "neighbours": "4 Ga at 2.45 to 2.49 Å", "spin_on_each_atom": {"HSE06": 0.043, "DD-PBE0": 0.04, "r²SCAN": 0.041, "PBEsol": 0.036, "PBEsol on the mesh": 0.025}, "spin_in_its_sphere_in_HSE06": {"s": 0.002, "p": 0.024}, "isotropic_a_MHz": {"HSE06": 31.1, "DD-PBE0": 23.4, "r²SCAN": 33.9, "PBEsol": 22.0, "PBEsol on the mesh": 15.9}, "axial_b_MHz": {"HSE06": 16.6, "DD-PBE0": 15.5, "r²SCAN": 16.3, "PBEsol": 14.0, "PBEsol on the mesh": 8.81}, "principal_values_in_HSE06_MHz": [64.3, 15.0, 13.9], "axis_of_b_in_HSE06": "0.68 0.34 -0.65", "quadrupole_coupling_eQVzz/h_MHz": {"HSE06": -16.5, "DD-PBE0": -17.6, "r²SCAN": -17.3, "PBEsol": -18.1, "PBEsol on the mesh": -15.4}, "η_in_HSE06": 0.93}, {"nucleus": "⁷⁵As", "count": 1, "caution": "Some of these results are doubtful; see the notes after them.", "place_Å": "-3.03 -1.39 1.44", "from_the_nearest_atom_with_the_most_spin_Å": 3.99, "neighbours": "4 Ga at 2.45 to 2.47 Å", "spin_on_each_atom": {"HSE06": 0.036, "DD-PBE0": 0.041, "r²SCAN": 0.04, "PBEsol": 0.042, "PBEsol on the mesh": 0.028}, "spin_in_its_sphere_in_HSE06": {"s": 0.001, "p": 0.021}, "isotropic_a_MHz": {"HSE06": 22.4, "DD-PBE0": 19.8, "r²SCAN": 29.1, "PBEsol": 21.6, "PBEsol on the mesh": 13.9}, "axial_b_MHz": {"HSE06": 14.7, "DD-PBE0": 16.5, "r²SCAN": 16.5, "PBEsol": 17.0, "PBEsol on the mesh": 10.1}, "principal_values_in_HSE06_MHz": [51.9, 8.25, 7.21], "axis_of_b_in_HSE06": "0.70 0.59 -0.40", "quadrupole_coupling_eQVzz/h_MHz": {"HSE06": -10.9, "DD-PBE0": -9.79, "r²SCAN": -10.5, "PBEsol": -9.86, "PBEsol on the mesh": -12.0}, "η_in_HSE06": 0.5, "notes_on_the_results": {"caution": ["Between the one k-point and the mesh, PBEsol differs by over a third in this shell's largest hyperfine coupling, so every method is rough there."]}}], "agreement_between_methods": {"about": "Each is against HSE06. The overlap is 1 − Σ|s − s′|/Σ(|s| + |s′|) over all atoms, and is 1 where their spins are the same. The counts and the mean are over the shells above that have a principal value of 5 MHz or more in HSE06, and the mean is of the changes' sizes, in the principal value whose axis lies nearest to that of HSE06's largest.", "DD-PBE0": {"overlap_of_the_atoms'_spins": 0.89, "shells_with_the_same_sign_of_a": "8 of 8", "same_strongest_shell": true, "mean_change_in_the_largest_principal_value_percent": 14}, "r²SCAN": {"overlap_of_the_atoms'_spins": 0.92, "shells_with_the_same_sign_of_a": "8 of 8", "same_strongest_shell": true, "mean_change_in_the_largest_principal_value_percent": 13}, "PBEsol": {"overlap_of_the_atoms'_spins": 0.79, "shells_with_the_same_sign_of_a": "8 of 8", "same_strongest_shell": true, "mean_change_in_the_largest_principal_value_percent": 28}}, "host_crystal": {"space_group": "F-43m", "primitive_cell_Å": ["2.8340 -2.8341 0.0000", "-2.8340 0.0000 -2.8340", "2.8340 2.8341 0.0000"], "supercell_matrix": [[3, 6, 3], [3, 0, 3], [3, 0, -3]], "nearest_image_Å": 17}, "run_times": ["a rough start in PBEsol or PBEsol+U, an HSE06 relaxation, and the couplings in HSE06 and then in the three other methods, and in PBEsol on a mesh, in VASP (216 atoms): 4,948 s on 32 vCPUs (Intel Xeon)."]}